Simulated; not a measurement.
{"formula": "LiLaO2", "space_group": "P2_1/c", "property": "Seebeck coefficient against doping and temperature", "of": {"carriers": "electrons"}, "method": {"name": "Boltzmann equation at a constant relaxation time, on HSE06's bands with spin–orbit coupling, as our own script fitted them to its levels and r²SCAN's", "program": "The DFT code and BoltzTraP2 26.3.1", "known_error": "In our only tests with gaps over 1 eV in r²SCAN, on three oxides and TiCoSb, whose gaps reach 2.2 eV, it fell short of all 14 measured coefficients, typically by a third."}, "notes": ["BoltzTraP2 interpolated the bands from 282 k-points that symmetry leaves distinct, and misses further points near the edges by about 2 meV.", "Each mass is that of one parabolic band with as many electrons and the same conductivity or Seebeck coefficient.", "The values without an axis are for grains of all orientations side by side. In so low a symmetry the axes are the conductivity's principal ones, which are found anew at each doping and temperature.", "While one sign of carrier conducts, the coefficient depends on how the relaxation time changes with energy, and not on its length. The second set of values has scattering in proportion to the density of states, which in doped crystals missed measurements by more, nearly always falling short, and sometimes had the wrong sign.", "Doping only moves the Fermi level in the static crystal's bands, which is crude at 10²¹ per cm³. Phonon drag and polarons are left out, and whether the crystal can be so doped or so heated isn't calculated.", "The remaining notes are on the crystal's structure and ground state.", "The gap in r²SCAN is typically 20 to 30% too narrow, by our tests."], "caution": "Some of these results are doubtful; see the notes after them.", "values": {"net_doping_per_cm3": [1e+18, 1e+19, 1e+20, 1e+21], "seebeck_coefficient_microvolt_per_K": {"300 K": [-595, -397, -209, -70], "600 K": [-692, -494, -300, -129], "900 K": [-749, -551, -354, -170]}, "seebeck_coefficient_with_scattering_by_density_of_states_microvolt_per_K": {"300 K": [-540, -343, -158, -34], "600 K": [-632, -434, -240, -74], "900 K": [-686, -488, -292, -113]}, "seebeck_coefficient_by_axis_microvolt_per_K": {"best conducting": {"300 K": [-591, -394, -205, -65], "600 K": [-683, -485, -290, -116], "900 K": [-733, -535, -338, -152]}, "second": {"300 K": [-592, -394, -205, -66], "600 K": [-684, -486, -291, -117], "900 K": [-733, -535, -338, -151]}, "third": {"300 K": [-637, -440, -252, -99], "600 K": [-762, -564, -368, -190], "900 K": [-827, -629, -431, -240]}}, "conductivity_over_relaxation_time_1e18_per_ohm_m_s": {"300 K": [0.018, 0.18, 1.8, 15], "600 K": [0.016, 0.16, 1.6, 14], "900 K": [0.014, 0.14, 1.4, 13]}, "conductivity_over_relaxation_time_by_axis_1e18_per_ohm_m_s": {"best conducting": {"300 K": [0.035, 0.35, 3.4, 28], "600 K": [0.03, 0.3, 2.9, 25], "900 K": [0.025, 0.25, 2.5, 22]}, "second": {"300 K": [0.015, 0.15, 1.4, 12], "600 K": [0.013, 0.13, 1.3, 11], "900 K": [0.011, 0.11, 1.1, 9.3]}, "third": {"300 K": [0.004, 0.041, 0.43, 6.4], "600 K": [0.0056, 0.057, 0.58, 7.3], "900 K": [0.0072, 0.072, 0.73, 8.4]}}, "fermi_level_above_the_conduction_band_bottom_eV": {"300 K": [-0.12, -0.06, 0.01, 0.14], "600 K": [-0.29, -0.17, -0.04, 0.12], "900 K": [-0.49, -0.31, -0.13, 0.09]}, "conductivity_mass_in_electron_masses": {"300 K": [1.6, 1.6, 1.6, 1.8], "600 K": [1.8, 1.8, 1.8, 2.0], "900 K": [2.0, 2.0, 2.0, 2.2]}, "seebeck_mass_in_electron_masses": {"300 K": [2.2, 2.2, 2.2, 2.4], "600 K": [2.3, 2.3, 2.4, 2.5], "900 K": [2.4, 2.4, 2.4, 2.5]}, "highest_power_factor_over_relaxation_time_1e10_W_per_m_K2_s": {"300 K": 8.9, "600 K": 24, "900 K": 38}, "doping_at_that_power_factor_per_cm3": {"300 K": 3e+20, "600 K": 9e+20, "900 K": 1e+21}, "seebeck_coefficient_at_that_power_factor_microvolt_per_K": {"300 K": -127, "600 K": -138, "900 K": -170}, "gap_of_these_bands_eV": 5.18}, "structure": {"cell": {"a": 5.858, "b": 6.205, "c": 5.891, "beta": 101.9}, "sites": [["Li", "4e", 0.167, 0.1431, 0.1948], ["La", "4e", 0.298, 0.5709, 0.1988], ["O", "4e", 0.0748, 0.6293, 0.7979], ["O", "4e", 0.4072, 0.239, 0.9857]], "relaxed_in": "r²SCAN", "starting_structure": "a calculated one from the Materials Project"}, "ground_state": {"method": "r²SCAN", "program": "dft", "energy_above_hull_meV_per_atom": 10, "magnetic_order": "none"}, "notes_on_the_results": {"notes": ["The bands are r²SCAN's, corrected by a fit to HSE06's own levels at 40 k-points. Near the edges the fit misses a point that is left out of it by about 4 meV, on average.", "The bands have a gap of 5.18 eV, against a gap of 4.25 eV in r²SCAN with spin–orbit coupling. HSE06 places f bands only roughly, so these results would be unreliable if the narrow f bands of La lay near a band edge, which this calculation doesn't tell.", "Within 0.3 eV of their bottom, the conduction bands have minima at the zone-boundary point k = (0.5, 0, 0) (one valley). Here k is in the reciprocal axes of the conventional cell. Valleys with a barrier of under 15 meV between them count as one.", "The highest power factor is sought among the dopings of 10¹⁷ to 10²¹ per cm³ that give the coefficient the carriers' own sign, and leave the Fermi level within 0.5 eV of the gap. At 900 K it is still rising at one of those limits."]}, "run_times": {"this_property": ["r²SCAN+SOC single point with band energies, 6 runs (16 atoms, 40 k-points): from 9 s (bands at 10 k-points) to 31 s (bands at 81 k-points) on 16 vCPUs (AMD EPYC), summing to 2.2 min.", "Gaussian-process model of a hybrid's correction to the bands, 3 runs: 2 to 3 s each on 4 vCPUs (AMD EPYC), summing to 8 s.", "HSE06+SOC single point with band energies, 2 runs (16 atoms, 3×3×3 k-mesh, light settings): 81 s (bands at 12 k-points) and 1.9 min (bands at 18 k-points) on 16 vCPUs (AMD EPYC).", "BoltzTraP2, band interpolation and Boltzmann transport (16 atoms, 16 bands, 282 irreducible k-points): 5 s on 4 vCPUs (AMD EPYC).", "BoltzTraP2, band interpolation and search for valleys (16 atoms, 16 bands, 282 irreducible k-points): 2 s on 4 vCPUs (AMD EPYC).", "Together these used 89 vCPU-minutes."]}}